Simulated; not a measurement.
{"formula": "Ag4Au4Ga", "space_group": "I4/mmm", "property": "Bader charges", "method": {"name": "r²SCAN, with Bader's analysis of the density", "program": "our DFT code", "known_error": "In our tests on over 100 crystals, our DFT code's and VASP's mean charges of an element differed by 0.01 e in the median, and by about 0.3 e at most, in perchlorates, where our DFT code's match a calculation with all the electrons."}, "notes": ["A Bader charge is not an oxidation state: in a salt it's usually smaller, and in an alloy it also counts how the atoms share the space.", "Our own script averages the atoms' charges, and gives any maximum of the density on a bond between two like atoms of a non-metal or metalloid to those atoms.", "Electrons between the atoms, as in an electride, count as an atom's unless the density has a maximum there.", "The values leave out spin–orbit coupling."], "structure": {"cell": {"a": 8.594, "c": 4.192}, "sites": [["Ag", "8h", 0.3352, 0.3352, 0], ["Au", "8i", 0.3275, 0, 0], ["Ga", "2a", 0, 0, 0]], "relaxed_in": "r²SCAN", "starting_structure": "a calculated one from the Alexandria database"}, "values": {"mean_charges_e": {"Ag": 0.14, "Au": -0.27, "Ga": 0.51}, "mean_basin_volumes_Å3": {"Ag": 16.0, "Au": 19.2, "Ga": 14.1}}, "ground_state": {"method": "r²SCAN", "program": "our DFT code", "energy_above_hull_meV_per_atom": 48, "magnetic_order": "none"}, "run_times": {"this_property": ["Our DFT code, r²SCAN single point with Bader charges (9 atoms, 648 k-points): 23 s on 4 vCPUs (AMD EPYC)."]}}